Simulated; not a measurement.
{"formula": "Cd4OS3", "space_group": "Pmn2_1", "property": "self-trapping of a carrier as a small polaron", "of": {"carrier": "hole"}, "method": {"name": "r²SCAN supercell at one k-point, searched from several distortions in PBEsol, with the carrier's self-interaction avoided by taking its energy from an orbital of the distorted, neutral cell and its forces from a run with a twentieth of it, and corrected for the cell's size", "program": "VASP 6.6.1, with our DFT code for the permittivities, and pydefect 0.10.1 for the correction", "known_error": "In 34 cases in oxides and halides, of which only three were free holes, it agreed with measurement on whether a carrier traps itself."}, "notes": ["Only a few of the crystal's bonds and sites were distorted, so a trap elsewhere isn't ruled out.", "The remaining notes are on the crystal's structure and ground state.", "The gap of an oxide of Zn, Cd, In or tetravalent Sn in r²SCAN is often half the real one."], "structure": {"cell": {"a": 8.03, "b": 6.96, "c": 6.507}, "sites": [["Cd", "2a", 0, 0.1262, 0], ["Cd", "2a", 0, 0.8214, 0.4485], ["Cd", "4b", 0.2285, 0.6793, 0.0023], ["O", "2a", 0, 0.8263, 0.1096], ["S", "2a", 0, 0.1543, 0.6091], ["S", "4b", 0.2465, 0.3294, 0.1117]], "relaxed_in": "r²SCAN", "starting_structure": "a calculated one from the Alexandria database"}, "values": {"trapping_energy_eV": 0.0}, "ground_state": {"method": "r²SCAN", "program": "our DFT code", "energy_above_hull_meV_per_atom": 37, "magnetic_order": "none"}, "notes_on_the_results": {"notes": ["The supercell has 48 atoms, and its images lie 9.5 Å apart. In that cell, at one mean-value k-point, away from Γ, VASP relaxed six starting distortions with PBEsol, and then with r²SCAN the two lowest that stayed localised and the likeliest that didn't. In r²SCAN, at that k-point, the undistorted cell's highest filled orbital is 62% on S, 22% on Cd and 15% on O, counting only what lies within spheres about the atoms.", "No self-trapped hole was found. Held on a pair of S that were 3.94 Å apart, it costs 0.15 eV more than a free hole at the valence-band top, and is on the verge of spreading out. So the trapping energy is given as 0. A large polaron, wider than the cell, isn't ruled out.", "A starting distortion around a single atom was calculated for S, Cd and O. A lower state may have been missed, since the starting structures covered one of the three sites of Cd. The valence-band top is mixed with Cd's 4d levels, which r²SCAN puts too high. That favours a free hole, so a hole that would trap itself may have been missed."]}, "run_times": {"this_property": ["Our DFT code, r²SCAN single point (16 atoms, 36 k-points): 18 s on 4 vCPUs (AMD EPYC).", "Our DFT code, r²SCAN DFPT Γ-point phonons, permittivity and Born charges with their ground state (16 atoms, 72 k-points, 336-point k-mesh for the density and further k-points of its own for the field's response): 6.7 min on 16 vCPUs (AMD EPYC).", "pydefect, finite-size charge corrections, 6 runs: 2 to 4 s each on 4 vCPUs (AMD EPYC), summing to 18 s."]}}